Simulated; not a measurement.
{"formula": "Ni2GeSi", "space_group": "P2_1/m", "property": "plasma frequency and Fermi velocity", "method": {"name": "r²SCAN", "program": "The DFT code and BoltzTraP2 26.3.1", "known_error": "In our tests on 28 metals, its plasma frequencies missed the measured ones by 13% in the median and were mostly too high, most of all in the magnets Fe and FeSn, at 1.7 and 2.6 times the measured."}, "notes": ["BoltzTraP2 interpolated the bands from 548 irreducible k-points. The sums over the Fermi surface are at 300 K, without spin–orbit coupling. The plasma frequency is Drude's, unscreened. All electrons are taken to have one mean free path λ, which isn't calculated. Correlations that make electrons heavier are left out."], "structure": {"cell": {"a": 5.214, "b": 3.381, "c": 5.72, "beta": 90.08}, "sites": [["Ni", "2e", 0.001, 0.25, 0.2977], ["Ni", "2e", 0.5109, 0.25, 0.1806], ["Ge", "2e", 0.6874, 0.25, 0.588], ["Si", "2e", 0.1834, 0.25, 0.9211]], "relaxed_in": "r²SCAN", "starting_structure": "an ordered model of a disordered alloy, made by putting other elements into a structure from the Materials Project or the Crystallography Open Database and relaxing it with the learned potential PET-OMat"}, "values": {"plasma_frequency_eV": 5.28, "rms_fermi_velocity_1e5_m_per_s": 7.08, "resistivity_times_mean_free_path_1e-16_ohm_m2": 13.0, "lowest_plasma_frequency_eV": 4.73, "highest_plasma_frequency_eV": 5.55, "resistivity_times_mean_free_path_along_best_axis_1e-16_ohm_m2": 11.0, "resistivity_times_mean_free_path_along_worst_axis_1e-16_ohm_m2": 16.3}, "ground_state": {"method": "r²SCAN", "program": "dft", "energy_above_hull_meV_per_atom": 33, "magnetic_order": "none"}, "notes_on_the_results": {"notes": ["The plasma frequency is 5.55 eV at 5° from a, 5.52 along b and 4.73 at 5° from the normal to the ab plane, with a root mean square of 5.28.", "The resistivity times λ is 11.0 × 10⁻¹⁶ Ω m² at 6° from a, 12.8 along b and 16.3 at 6° from the normal to the ab plane, with a harmonic mean of 13.0."]}, "run_times": {"this_property": ["r²SCAN single point with band energies, 3 runs (8 atoms, 432 k-points): from 7 s (bands at 548 k-points) to 10 s (bands at 320 k-points) on 16 vCPUs (AMD EPYC), summing to 25 s.", "BoltzTraP2, band interpolation and Boltzmann transport, 2 runs (8 atoms, 4 bands): 8 s (548 irreducible k-points) and 10 s (200 irreducible k-points) on 4 vCPUs (AMD EPYC).", "Together these used 7.9 vCPU-minutes."]}}